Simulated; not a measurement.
{"formula": "Al2O3", "space_group": "Ia-3", "property": "electronic permittivity and Born charges", "method": {"name": "HSE06 perturbation theory, with the ions held, on the structure from r²SCAN", "program": "dft", "known_error": "In our tests of HSE06 on 19 crystals without moments, the electronic permittivity was typically 2% from the measured one, and at worst 35% too low."}, "notes": ["The indices and the reflectance, at normal incidence, hold well below the gap and above the vibrations, and the polarisability is by Clausius and Mossotti's relation.", "Tensors have x along a and y in the plane of a and b, and a Born tensor is that of the atom at its site's listed position, with a row for each direction of the field. An element's sites are numbered in the structure's order.", "The structure's stability wasn't tested in HSE06.", "The remaining notes are on the crystal's structure and ground state.", "The gap in r²SCAN is typically 20 to 30% too narrow, by our tests."], "values": {"electronic_permittivity": 3.01, "refractive_index": 1.74, "principal_refractive_indices": [1.735, 1.735, 1.735], "birefringence": 0.0, "reflectance_below_the_gap": 0.072, "electronic_polarisability_Å3_per_formula_unit": 4.2, "electronic_permittivity_tensor": [[3.01, 0, 0], [0, 3.01, 0], [0, 0, 3.01]], "born_charges_e": [{"site": "Al1", "mean": 2.94, "tensor": [[2.94, -0.18, -0.17], [-0.17, 2.94, -0.18], [-0.18, -0.17, 2.94]]}, {"site": "Al2", "mean": 2.95, "tensor": [[2.9, 0, 0], [0, 2.87, 0.11], [0, 0.16, 3.07]]}, {"site": "O", "mean": -1.96, "tensor": [[-1.86, 0.04, 0.09], [0.02, -1.88, -0.12], [0.08, -0.08, -2.14]]}]}, "measured": ["Measured on Al2O3 (R-3c): electronic permittivity 3.1 (single crystal, 300 K).", "Measured on Al2O3 (phase not stated): electronic permittivity 3.1.", "Measured on Al2O3 (phase not stated): refractive index 1.76 (mean index).", "Measured on Al2O3 (sapphire, R-3c): refractive index 1.77 (visible).", "Measured on Al2O3 (sapphire, R-3c): refractive index 1.76 (visible).", "Measured on Al2O3 (phase not stated): size of the birefringence 0.008.", "Measured on Al2O3 (corundum, R-3c): size of the birefringence 0.008 (single crystal, visible)."], "structure": {"cell": {"a": 8.886}, "sites": [["Al", "8a", 0, 0, 0], ["Al", "24d", 0.2877, 0, 0.25], ["O", "48e", 0.0903, 0.1391, 0.6361]], "relaxed_in": "r²SCAN", "starting_structure": "a calculated one from the Alexandria database"}, "ground_state": {"method": "r²SCAN", "program": "dft", "energy_above_hull_meV_per_atom": 40, "magnetic_order": "none"}, "notes_on_the_results": {"notes": ["The remaining notes are on the crystal's structure and ground state.", "The crystal lies 40 meV per atom above another structure of this formula, a measured one (COD 2300448) in space group R-3c."]}, "run_times": {"this_property": ["HSE06 single point (40 atoms, 2×2×2 k-mesh): 12 s on 16 vCPUs (Intel Xeon).", "HSE06 DFPT permittivity and Born charges with their ground state (40 atoms, 2×2×2 k-mesh, further k-points of its own for the field's response): 58 s on 16 vCPUs (Intel Xeon).", "Together these used 19 vCPU-minutes."]}}